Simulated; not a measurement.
{"formula": "SrMn2Al9", "space_group": "P6/mmm", "property": "magnetic moments under pressure", "method": {"name": "r²SCAN, from cells of slightly less and more volume with the shape and atoms relaxed, at 0 K", "program": "dft", "known_error": "In our tests of r²SCAN on three strongly magnetic metals, the net moment's fall with pressure was within 12% of the measured one in two of them, but three times too small in YFe₂, and in 29 crystals whose d ln m/d ln V was 1 or more, another meta-GGA found no magnetic order in half, and typically differed by a factor of two in the rest."}, "notes": ["The remaining notes are on the crystal's structure and ground state.", "r²SCAN can give a metal moments that are too large, or that the real one lacks, and can choose the wrong order."], "structure": {"cell": {"a": 8.095, "c": 3.875}, "sites": [["Sr", "1a", 0, 0, 0], ["Mn", "2c", "1/3", "2/3", 0], ["Al", "3f", 0.5, 0, 0], ["Al", "6m", 0.2136, 0.4272, 0.5]], "relaxed_in": "r²SCAN", "starting_structure": "a calculated one from the Alexandria database"}, "values": {"log_moment_slope_with_log_volume": 1.62, "hydrostatic_bulk_modulus_GPa": 72.2}, "ground_state": {"method": "r²SCAN", "program": "dft", "energy_above_hull_meV_per_atom": 53, "magnetic_order": "ferromagnetic"}, "notes_on_the_results": {"notes": ["With 2% less and more volume (steps of 0.02 in ln V), and the shape and atoms relaxed, in the same magnetic order, the pressure changes by +1.50 and −1.39 GPa, which is a bulk modulus of 72.2 GPa. Each 1% of volume changes a by 0.29% and c by 0.42%.", "The integral of the spin density's size, which is 0.45 μB per atom, changes by −3.22% when squeezed and by +3.24% when stretched, so d ln m/d ln V is 1.62. The net moment changes by −0.077 and +0.071 μB per formula unit."]}, "run_times": {"this_property": ["r²SCAN relaxation in a fixed cell, 5 runs (12 atoms, 468 k-points, spin-polarised): from 8 s (1 step) to 18 s (3 steps) on 16 vCPUs, summing to 60 s."]}}